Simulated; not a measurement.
{"formula": "NaNbO3", "space_group": "Pbcm", "property": "relaxed structure and ground state", "method": {"name": "BEEF-vdW", "program": "VASP 6.6.1", "in_general": "The crystal is relaxed with density functional theory in VASP, a plane-wave PAW code, using BEEF-vdW, a nonlocal van der Waals functional that was trained on molecules, solids and surfaces, with spin. DFT starts from a learned potential's guess (PET-MAD or PET-OMat) where that lies near the starting structure, and from the starting structure too where the guess goes far. A few collinear magnetic orders are tried wherever a moment survives, and the relaxation keeps the starting symmetry unless such an order lowers it. All this is at 0 K, for perfectly ordered crystals, without zero-point energy, spin–orbit coupling or a Hubbard U. VASP gives the energies, forces and stresses, and our own optimiser moves the atoms and the cell, with the stress corrected for the finite cutoff."}, "values": {"volume_Å3_per_atom": 12.43, "density_g_per_cm3": 4.38, "formation_energy_eV_per_atom": -2.513, "band_gap_eV": 2.43, "least_direct_gap_eV": 2.43, "magnetic_order": "none"}, "structure": {"cell": {"a": 5.6, "b": 5.665, "c": 15.666}, "sites": [["Na", "4c", 0.2464, 0.25, 0], ["Na", "4d", 0.2394, 0.2788, 0.25], ["Nb", "8e", 0.2553, 0.7851, 0.1251], ["O", "4c", 0.687, 0.25, 0], ["O", "4d", 0.1883, 0.7529, 0.25], ["O", "8e", 0.0329, 0.0299, 0.1095], ["O", "8e", 0.4686, 0.031, 0.6407]], "relaxed_in": "BEEF-vdW", "starting_structure": "a measured one from the Crystallography Open Database", "before_relaxation": {"space_group": "Pbcm", "cell": {"a": 5.501, "b": 5.562, "c": 15.537}, "sites": [["Na", "4c", 0.229, 0.25, 0], ["Na", "4d", 0.229, 0.217, 0.25], ["Nb", "8e", 0.2531, 0.7344, 0.1251], ["O", "4c", 0.678, 0.25, 0], ["O", "4d", 0.213, 0.778, 0.25], ["O", "8e", 0.035, 0.022, 0.113], ["O", "8e", 0.477, 0.051, 0.651]]}}, "measured": ["Measured at an unlisted temperature: a = 5.501 Å, b = 5.562 Å and c = 15.537 Å (Mishchuk et al., Inorganic Materials, 2004; COD 9014348). The relaxed volume is 4.5% larger. In the measured cell, the relaxed fractional coordinates put the farthest atom 0.35 Å from its measured place. One Na atom's nearest neighbours in the measured crystal include O at 2.44 Å, and in the relaxed one those two lie 2.99 Å apart."], "notes_on_the_results": {"notes": ["Relaxed NaNbO₃: space group Pbcm, 40 atoms in the primitive cell, 12.43 Å³ per atom, 4.38 g/cm³", "Neighbours: Na1 has 9 O (3 at 2.43 to 2.47 and 6 at 2.81 to 2.86 Å) [3 more O at 3.13 to 3.15 Å]. Na2 has 11 O (3 at 2.40 and 8 at 2.70 to 3.03 Å) [1 more O at 3.21 Å]. Nb has 6 O at 1.88 to 2.18 Å [NbO₆ octahedron, uneven bonds, angles 83 to 99°]. O1 and O2 have 2 Nb at 2.00 Å (156 to 161° apart) and 3 Na (1 at 2.40 to 2.47 and 2 at 2.70 to 2.99 Å). O3 has 2 Nb at 1.88 and 2.18 Å (165° apart) and 4 Na (1 at 2.43 and 3 at 2.81 to 3.03 Å). O4 has 2 Nb at 1.88 and 2.17 Å (154° apart) and 3 Na (1 at 2.40, 1 at 2.82 and 1 at 2.95 Å). The shortest Na–Nb distance is 3.28 Å, Na–Na 3.90 Å and Nb–Nb 3.91 Å.", "DFT ends in this structure from the starting structure. From a learned potential's guess it ends instead in another form, with space group Pbcm and 12.34 Å³ per atom, which is 9 meV per atom lower.", "Written out, that form is {\"group\": \"Pbcm\", \"cell\": {\"a\": 5.586, \"b\": 5.681, \"c\": 15.555}, \"sites\": [[\"Na\", \"4c\", 0.2613, 0.25, 0], [\"Na\", \"4d\", 0.2607, 0.2016, 0.25], [\"Nb\", \"8e\", 0.2422, 0.7179, 0.1252], [\"O\", \"4c\", 0.6851, 0.25, 0], [\"O\", \"4d\", 0.1848, 0.7762, 0.25], [\"O\", \"8e\", 0.0397, 0.0468, 0.1084], [\"O\", \"8e\", 0.4547, 0.0321, 0.6421]]}", "Neighbours in that form: Na1 has 9 O (3 at 2.37 to 2.39 and 6 at 2.75 to 2.92 Å) [3 more O at 3.16 to 3.22 Å]. Na2 has 8 O at 2.45 to 2.67 Å [1 more O at 3.13 Å]. Nb has 6 O at 1.87 to 2.23 Å [NbO₆ octahedron, uneven bonds, angles 82 to 99°]. O1 has 2 Nb at 2.00 Å (157° apart) and 3 Na (1 at 2.37 and 2 at 2.86 Å). O2 has 2 Nb at 2.00 Å (153° apart) and 2 Na at 2.45 and 2.52 Å. O3 and O4 have 2 Nb (1 at 1.87 and 1 at 2.20 to 2.23 Å) and 3 Na at 2.39 to 2.92 Å. The shortest Na–Nb distance is 3.30 Å, Nb–Nb 3.88 Å and Na–Na 3.90 Å.", "What follows is of the first structure, and not of that form.", "Formation energy: −2.513 eV per atom, from bcc Na (space group Im-3m), bcc Nb (space group Im-3m) and O₂ molecules.", "Magnetism: no moments survive from a start with parallel spins.", "Band gap (BEEF-vdW): 2.43 eV, direct, at Γ."]}, "run_times": {"this_calculation": ["The learned potential PET-MAD, first guess at the structure, which DFT may not use (40 atoms): 10 s on 4 vCPUs (AMD EPYC).", "VASP, BEEF-vdW single point, 4 runs (40 atoms): from 6.0 min to 12 min (both of those: 12 k-points, spin-polarised, light settings) on 32 vCPUs (AMD EPYC), summing to 36 min.", "The learned potential PET-OMat, finite-difference Hessian to precondition DFT's relaxation, 3 runs (40 atoms): 15 to 22 s each on 4 vCPUs (AMD EPYC), summing to 55 s.", "VASP, BEEF-vdW relaxation, 3 runs (40 atoms): from 5.6 min (12 k-points, 4 steps) to 28 min (9 k-points, 12 steps) on 32 vCPUs, summing to 48 min.", "VASP, BEEF-vdW single point with band energies (40 atoms, 18 k-points, bands at 79 k-points): 22 min on 32 vCPUs (AMD EPYC).", "Together these used 57 vCPU-hours."]}}